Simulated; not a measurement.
{"formula": "BaAl2S4", "space_group": "P4/nbm", "property": "lattice thermal conductivity", "of": {"temperature_K": 600}, "method": {"name": "the phonons' Boltzmann equation with three-phonon, four-phonon and isotope scattering, and wave-like tunnelling between branches, on forces from r²SCAN+rVV10", "program": "The DFT code, phono3py 4.13 and FourPhonon 1.3, with our own scripts for the force constants", "known_error": "In our test of r²SCAN near 300 K on 44 crystals that are bonded in three dimensions, it lay typically 13% above single crystals' measured values and 50% above polycrystals', and one in ten was off by a factor of 2."}, "notes": ["The crystal is taken as perfectly ordered, and any mixing of its elements on one kind of site, as in a solid solution, would usually lower the conductivity, and greatly if their masses differ widely.", "The conductivity is a mean over directions, for the perfect lattice as it is at 0 K, whether or not that survives to this temperature.", "The force constants were fitted to the forces in 72 randomly displaced supercells, with Born charges found by perturbation theory with r²SCAN.", "The strongest bonds set the cubic forces' share, which says little of a loosely held atom.", "The carriers' medians are weighted by the heat that each mode carries, and that of the free path needn't be the product of the other two. These medians follow whichever modes still carry the heat, so more scattering can raise them.", "The carriers' speed along a direction is only its part that way, and the figures that name no direction are of the mean.", "Branches are counted from the lowest at each wavevector.", "The phonons' mesh has 539 wavevectors, and a listed mode's share of the heat is that of all its equivalent wavevectors together. The modes nearest Γ also stand for the longer waves that the mesh misses, so their shares, and those of the lowest frequencies, depend on the mesh. The four-phonon rates are sampled at random, so the lifetime and share of a mode that is scattered mostly that way can be far off.", "Tunnelling between branches is in the conductivity, and is left out of the shares of the heat and of the medians.", "Wavevectors q are in the reciprocal axes of the conventional cell.", "The remaining notes are on the crystal's structure and ground state.", "The gap in r²SCAN+rVV10 is typically 20 to 30% too narrow, by our tests."], "caution": "The crystal's structure or ground state is in some doubt; see the notes after the results.", "values": {"conductivity_W_per_m_K": 2.8, "conductivity_by_axis_W_per_m_K": {"a": 1.4, "b": 1.4, "c": 5.6}, "isotopically_pure_conductivity_W_per_m_K": 2.8, "conductivity_in_100_nm_grains_W_per_m_K": 2.3, "conductivity_by_axis_within_one_100_nm_grain_W_per_m_K": {"a": 1.1, "b": 1.1, "c": 4.8}, "frequency_below_which_heat_is_carried_in_100_nm_grains_cm-1": {"50%": 132, "90%": 272}, "percent_of_heat_by_the_lowest_three_branches_in_100_nm_grains": 25, "lattice_thermal_diffusivity_mm2_per_s": 1.8, "isochoric_heat_capacity_MJ_per_m3_K": 1.58, "heat_carriers": {"median_free_path_nm": 7.6, "median_speed_km_per_s": 2.8, "median_lifetime_ps": 2.6, "percent_of_heat_capacity_that_carries_half_the_heat": 3.6}, "heat_carriers_along_the_best_direction": {"median_speed_km_per_s": 3.2, "median_lifetime_ps": 2.0, "percent_of_heat_capacity_that_carries_half_the_heat": 3.4}, "heat_carriers_along_the_worst_direction": {"median_speed_km_per_s": 1.7, "median_lifetime_ps": 7.4, "percent_of_heat_capacity_that_carries_half_the_heat": 0.45}, "frequency_below_which_heat_is_carried_cm-1": {"50%": 118, "90%": 266}, "percent_of_heat_by_frequency_cm-1": {"0 to 50": 33, "50 to 100": 13, "100 to 150": 16, "150 to 200": 16, "200 to 250": 9, "250 to 300": 7, "300 to 350": 1, "350 to 400": 0, "over 400": 5}, "percent_of_heat_by_branch": {"1": 11, "2": 12, "3": 11, "4": 5, "5": 3, "6": 1, "7 to 42": 55}, "modes_that_carry_the_most_heat": [{"branch": 3, "at": "q = (0, 0, 1/11)", "equivalent_wavevectors": 2, "frequency_cm-1": 30, "speed_km_per_s": 5.5, "lifetime_ps": 43, "percent_of_heat": 3.2}, {"branch": 3, "at": "q = (1/7, 0, 1/11)", "equivalent_wavevectors": 8, "frequency_cm-1": 38, "speed_km_per_s": 4.3, "lifetime_ps": 12, "percent_of_heat": 2.3}, {"branch": 3, "at": "q = (1/7, 0, 0)", "equivalent_wavevectors": 4, "frequency_cm-1": 28, "speed_km_per_s": 4.5, "lifetime_ps": 17, "percent_of_heat": 2.2}, {"branch": 2, "at": "q = (1/7, 0, 1/11)", "equivalent_wavevectors": 8, "frequency_cm-1": 25, "speed_km_per_s": 3.0, "lifetime_ps": 22, "percent_of_heat": 2.0}, {"branch": 1, "at": "q = (1/7, 0, 0)", "equivalent_wavevectors": 4, "frequency_cm-1": 14, "speed_km_per_s": 2.2, "lifetime_ps": 63, "percent_of_heat": 2.0}, {"branch": 2, "at": "q = (1/7, 0, 0)", "equivalent_wavevectors": 4, "frequency_cm-1": 16, "speed_km_per_s": 2.5, "lifetime_ps": 46, "percent_of_heat": 1.9}, {"branch": 1, "at": "q = (1/7, 0, 1/11)", "equivalent_wavevectors": 8, "frequency_cm-1": 19, "speed_km_per_s": 2.3, "lifetime_ps": 28, "percent_of_heat": 1.7}, {"branch": 2, "at": "q = (1/7, 1/7, 1/11)", "equivalent_wavevectors": 8, "frequency_cm-1": 30, "speed_km_per_s": 2.7, "lifetime_ps": 21, "percent_of_heat": 1.4}], "heat_capacity_weighted_anharmonic_linewidth_percent_of_frequency": 3.2, "cubic_forces_at_classical_thermal_displacements_percent_of_harmonic": 23, "four_phonon_percent_of_heat_carrying_phonons_scattering": 16, "tunnelling_percent_of_conductivity": 6}, "structure": {"origin_choice": 2, "cell": {"a": 7.74, "c": 5.894}, "sites": [["Ba", "2a", 0.25, 0.25, 0], ["Al", "2c", 0.75, 0.25, 0], ["Al", "2d", 0.75, 0.25, 0.5], ["S", "8m", 0.0934, 0.9066, 0.2491]], "relaxed_in": "r²SCAN+rVV10", "starting_structure": "a calculated one from the Open Quantum Materials Database"}, "ground_state": {"method": "r²SCAN+rVV10", "program": "dft", "energy_above_hull_meV_per_atom": 6, "magnetic_order": "none"}, "notes_on_the_results": {"notes": ["The conductivity would be 21% higher without four-phonon scattering, and 1% lower in the relaxation-time approximation.", "Our own correction for the longest sound waves, which phono3py's mesh samples poorly, gives 8% of the conductivity.", "The grains' walls are taken to scatter every phonon. The conductivity in grains includes 0.16 W/(m K) of tunnelling, which was calculated again with the walls' scattering added to the modes' widths. The values by axis within one grain include tunnelling.", "Tunnelling isn't calculated again for the mean values without four-phonon scattering and with one isotope of each element, but is held at 0.16 W/(m K).", "By the fitted force constants, the lowest optical mode at Γ is 37 cm⁻¹, moving the atoms mostly along c, with 89% of its kinetic energy on Ba and 11% on S; and the lowest mode of the waves that double the cell, at X, is 42 cm⁻¹, with 62% of its kinetic energy on Ba, 27% on S and 12% on Al. Under 40 cm⁻¹ the fit can be off by tens of cm⁻¹, and can hide a weak instability. A mode can be low because its atoms are heavy, so these shares needn't show which atom is held most loosely.", "A separate calculation of its harmonic spectrum, by frozen waves, found no imaginary mode at its own wavevectors.", "The remaining notes are on the crystal's structure and ground state.", "The crystal lies 6 meV per atom above another structure of this formula, one from OQMD in space group Fddd."]}, "run_times": {"this_property": ["Drawing of randomly displaced supercells: 1 s on 4 vCPUs (AMD EPYC).", "r²SCAN+rVV10 single point, 76 runs: from 5 s (42 atoms, 6 k-points) to 23 s (70 atoms, 12 k-points) on 16 vCPUs (AMD EPYC), summing to 14 min.", "r²SCAN DFPT permittivity and Born charges with their ground state (14 atoms, 36 k-points, further k-points of its own for the field's response): 13 s on 16 vCPUs (AMD EPYC).", "phono3py and FourPhonon, phonon Boltzmann transport with three-phonon scattering and randomly sampled four-phonon processes, after a fit of force constants to given forces (14 atoms, 539 three-phonon q-points): 3.5 min on 16 vCPUs (AMD EPYC).", "Together these used 4.7 vCPU-hours."]}}